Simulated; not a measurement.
{"formula": "Cr3Fe3GeAs2", "space_group": "P-62m", "property": "magnetic ground state among collinear orders", "method": {"name": "r²SCAN", "program": "dft", "known_error": "On metals of V to Ni other than oxides and halides in our tests, it told rightly whether a magnet has a net moment or is an antiferromagnet in 82 of 96, made strong magnets' net moments 14% too large on average, and gave moments to 13 of 22 that have no magnetic order. Its competing phases and elements may have used any of our builds. Put on one zero, their energies agreed within 0.13 meV per atom in nine of ten, but about one magnetic run in fifty ended in another state."}, "notes": ["The moments are spins alone, and a site's is that within a sphere whose radius is about 0.4 of its atom's shortest bond.", "The polarisation is averaged over about 0.1 eV.", "Moments that are too large can reverse the polarisation's sign, as they do in iron.", "r²SCAN puts the magnetic metals Cr, Fe and Co too low in energy beside many of their compounds, so one that has been made can seem unstable, most of all where that element is among its competing phases.", "In our tests r²SCAN made most magnetic metals' net moments too large, a few by over half. A weak moment can be several times too large, and even a large one may not be real.", "r²SCAN's large moments on Cr made several metals' volumes over 5% too large in our tests."], "caution": "Some of these results are doubtful; see the notes after them.", "structure": {"cell": {"a": 6.143, "c": 3.919}, "sites": [["Cr", "3f", 0.4227, 0, 0], ["Fe", "3g", 0.7639, 0, 0.5], ["Ge", "1a", 0, 0, 0], ["As", "2d", "1/3", "2/3", 0.5]], "relaxed_in": "r²SCAN", "starting_structure": "a calculated one from the Materials Project"}, "values": {"magnetic_order": "ferrimagnetic", "kind_of_order_is_decided_in_this_method": true, "net_moment_μB_per_formula_unit": 4.69, "magnetisation_T": 0.43, "site_moments_μB": {"Cr": 3.45, "Fe": -2.19, "As": -0.07}, "spin_polarisation_at_fermi_level_percent": 37, "list_of_orders": [{"order": "the ground state's order (spins opposed in none of the Fe–Fe pairs at 2.51 Å and all of the Cr–Fe pairs at 2.87 Å)", "energy_meV_per_magnetic_atom": -163}, {"order": "spins opposed in none of the Fe–Fe pairs at 2.51 Å and 2/3 of the Cr–Fe pairs at 2.87 Å", "energy_meV_per_magnetic_atom": -117}, {"order": "spins opposed in none of the Fe–Fe pairs at 2.51 Å and half of the Cr–Fe pairs at 2.87 Å", "energy_meV_per_magnetic_atom": -92}, {"order": "parallel spins", "energy_meV_per_magnetic_atom": 0}]}, "ground_state": {"method": "r²SCAN", "program": "dft", "energy_above_hull_meV_per_atom": 114}, "notes_on_the_results": {"notes": ["By their coarse meshes of k-points, the list's energies can be several meV off.", "Spins are parallel out to 2.51 Å, and opposed in all of the Cr–Fe pairs at 2.87 Å and in all at 2.99 Å.", "This is the lowest state found from 21 collinear starts. The list's distances and energies, per Cr or Fe atom, are from rougher runs with fewer k-points, on one structure close to the final one. With the two compared states relaxed and with the full k-points, this state lies 92 meV per Cr or Fe atom below parallel spins. The list leaves out further states, from −60 up."]}}